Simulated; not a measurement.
{"material": "amorphous Sb₃₀Ga₂₃Te₄₇", "nominal_atomic_percent": {"Ga": 23.0, "Sb": 30.0, "Te": 47.0}, "how_its_cells_were_made": "A learned potential (a NEP) cooled 6 melts of about 100 atoms (starting temperature 1200 K) at 0.7 K/ps, under 0.3 GPa, and another, PET-MAD, annealed them. VASP, in r²SCAN+rVV10 without spin, then relaxed each glass's atoms and volume at 0 K. The melts were cooled under a load, which was chosen to bring six trial glasses near their measured densities. So fast a quench leaves more disorder than a real glass has, and the composition may really crystallise or unmix.", "cell": "Number 6 of 6. One cell's values scatter about the glass's.", "atoms_in_the_cell": {"Ga": 23, "Sb": 31, "Te": 48}, "structure": {"method": "A learned potential's quench, last relaxed in r²SCAN+rVV10 by our DFT code.", "cubic_cell_side_angstrom": 14.969, "positions_angstrom": {"Ga": [[13.76, 5.81, 0.03], [13.36, 11.38, 5.07], [4.04, 2.65, 14.88], [10.83, 14.17, 13.98], [11.16, 3.69, 7.17], [7.36, 1.96, 13.2], [12.45, 13.92, 2.86], [10.46, 3.29, 0.54], [14.96, 6.2, 11.06], [8.22, 10.32, 7.05], [3.2, 7.15, 4.59], [11.98, 4.91, 3.11], [8.73, 11.27, 12.14], [1.74, 8.5, 8.48], [5.28, 8.62, 6.7], [2.75, 14.51, 10.78], [2.12, 8.41, 0.87], [10.02, 6.51, 1.11], [2.25, 0.64, 6.88], [12.66, 2.96, 10.01], [2.47, 3.15, 3.57], [0.58, 12.72, 8.04], [8.69, 3.65, 9.44]], "Sb": [[6.85, 4.63, 13.55], [2.19, 12.18, 13.94], [11.35, 14.64, 11.4], [12.72, 5.96, 12.56], [11.85, 8.75, 12.43], [8.31, 12.69, 3.46], [10.95, 7.85, 5.23], [8.35, 6.43, 5.9], [2.36, 12.3, 1.86], [6.59, 14.31, 9.43], [0.56, 2.81, 12.84], [12.51, 10.85, 9.8], [11.29, 10.06, 0.13], [5.04, 2.7, 4.18], [2.34, 6.54, 12.35], [4.21, 0.05, 3.38], [5.12, 0.52, 13.65], [8.3, 7.19, 8.76], [4.78, 12.27, 8.08], [6.89, 8.27, 14.48], [3.62, 11.97, 10.71], [3.52, 4.59, 8.14], [14.27, 11.54, 14.34], [9.34, 12.07, 14.57], [7.72, 0.05, 6.37], [6.47, 9.46, 8.88], [4.9, 10.94, 2.43], [0.82, 4.56, 6.76], [5.6, 10.91, 14.61], [5.88, 13.3, 5.02], [8.6, 0.61, 3.65]], "Te": [[13.98, 8.95, 5.4], [12.32, 1.51, 7.9], [9.15, 1.09, 0.1], [0.61, 10.12, 2.11], [3.63, 7.27, 9.8], [0.68, 2.03, 5.3], [9.69, 5.21, 13.77], [11.4, 11.54, 3.26], [1.16, 10.81, 9.75], [9.38, 4.51, 2.76], [4.73, 1.26, 10.46], [13.06, 14.46, 0.37], [4.56, 1.95, 6.91], [8.3, 8.64, 12.12], [3.27, 9.53, 13.63], [8.93, 8.84, 1.45], [11.34, 0.97, 4.12], [1.41, 5.95, 0.45], [6.6, 12.87, 11.89], [9.33, 12.63, 6.2], [1.35, 0.15, 12.96], [8.69, 1.45, 10.89], [9.93, 12.02, 9.93], [5.72, 4.23, 1.16], [5.88, 14.23, 1.28], [4.34, 8.06, 2.35], [1.91, 2.02, 1.29], [12.53, 5.4, 5.63], [14.73, 13.43, 4.14], [13.65, 12.84, 11.64], [13.04, 3.38, 1.22], [12.44, 2.13, 12.48], [0.3, 3.65, 10.13], [5.03, 5.92, 6.1], [0.83, 0.19, 9.06], [12.48, 7.27, 1.87], [11.04, 5.03, 9.49], [14.41, 7.34, 8.74], [3.36, 3.84, 12.45], [2.55, 13.03, 6.3], [10.63, 9.2, 7.64], [14.61, 9.03, 13.05], [2.71, 9.27, 6.07], [7.18, 9.12, 4.86], [8.61, 3.46, 6.75], [13.0, 12.64, 7.49], [1.21, 5.53, 4.04], [6.64, 5.13, 9.95]]}}, "density": {"method": "The volume that VASP's r²SCAN+rVV10 gave after the learned potential's quench.", "known_error": "It was about 4% under the measured density in 32 chalcogenide glasses and films.", "g_per_cm3": 5.69}, "thermal_conductivity": {"method": "Calculated by the harmonic theory of Allen and Feldman, in r²SCAN+rVV10 without spin, by our plane-wave PAW DFT code. That relaxed the cell's atoms again at its volume, to 0.003 eV/Å, and found its force constants by perturbation theory, at 420 eV and Γ. They were interpolated to 4×4×4 wavevectors, with the long-ranged forces of the Born charges. A mode's diffusivity sums its couplings to the others by the heat flux, and we gave that sum's delta function a Gaussian's standard deviation of 0.31 meV, which is four spacings of the lower half of the modes. The modes have Bose–Einstein statistics, and the structure is frozen at every temperature. Anharmonicity, the long free paths of sound waves, any electrons' heat and a film's interfaces are left out.", "known_error": "It usually reads low, and it failed its check on changes. For about 35 chalcogenide glasses and films at room temperature, it gave a median of about 0.75 of the measured value, and 0.6 to 1.15 for eight in ten. Most bulk selenides read about 0.7, as did Ge₂Sb₂Te₅, the best-measured film, while one laboratory's films and two Te-rich glasses mostly read high. It followed the changes among bulk Ge–Ga–Se glasses, but among like tellurides it did worse than assuming none. Other temperatures are unchecked, and many such glasses soften or crystallise below 600 K.", "at_300_k_w_per_m_k": 0.146, "along_x_y_and_z_at_300_k_w_per_m_k": [0.134, 0.151, 0.153], "by_temperature_w_per_m_k": {"100 K": 0.137, "150 K": 0.142, "200 K": 0.144, "250 K": 0.146, "300 K": 0.146, "400 K": 0.147, "500 K": 0.147, "600 K": 0.147}}, "dielectric_response": {"method": "Perturbation theory in r²SCAN+rVV10 by our DFT code, on one shifted k-point, with the ions' part from the harmonic modes at Γ. One soft mode can dominate that part in a cell.", "known_error": "These weren't checked against measurements, and defect levels in a quenched cell's gap can inflate them. In 99 chalcogenide cells the electronic constant was a median 6% above that of a method in VASP, and the static one 9%. In this cell, the program warned that the k-points may be too few for this response.", "electronic_dielectric_constant": 17.1, "static_dielectric_constant": 33.7, "mean_born_charges_e": {"Ga": 2.3, "Sb": 1.35, "Te": -1.97}}, "run_times": ["r²SCAN+rVV10 relaxation, perturbation theory with a field and Allen–Feldman sums in our DFT code (102 atoms): 4,762 s on 16 vCPUs (AMD EPYC)."]}